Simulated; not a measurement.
{"formula": "LaAu10Al2", "space_group": "Fmmm", "property": "Mössbauer parameters", "of": {"nucleus": "197Au"}, "method": {"name": "r²SCAN", "program": "dft", "known_error": "Those of linear gold(I) were 11 to 38% too small, and those of square-planar gold(III) up to 1.9 mm/s off, most of all where the measured one is near zero."}, "notes": ["Spin–orbit coupling is left out, which can move the gradients at and beside Au. In our tests it moved some heavy elements' by next to nothing, and Bi's in Bi₂Se₃ by over half.", "Where the asymmetry is near 1, the signs and Vzz's axis say little.", "The line was fitted to shifts from −1.47 to +2.45 mm/s, so one outside that range may be further off."], "structure": {"cell": {"a": 5.545, "b": 12.485, "c": 14.22}, "sites": [["La", "4a", 0, 0, 0], ["Au", "8e", 0.25, 0.25, 0], ["Au", "16m", 0, 0.1117, 0.378], ["Au", "16m", 0, 0.158, 0.1698], ["Al", "8d", 0.25, 0, 0.25]], "relaxed_in": "r²SCAN", "starting_structure": "a calculated one from the Alexandria database"}, "values": {"sites": {"Au1": {"isomer_shift_mm_per_s": null, "quadrupole_splitting_mm_per_s": 2.31, "Vzz_1e21_V_per_m2": 20.0, "asymmetry": 0.75, "Vzz_axis": "at 69° to its shortest bond (to Au)"}, "Au2": {"isomer_shift_mm_per_s": null, "quadrupole_splitting_mm_per_s": -1.54, "Vzz_1e21_V_per_m2": -13.0, "asymmetry": 0.86, "Vzz_axis": "at 40° to its shortest bond (to Al)"}, "Au3": {"isomer_shift_mm_per_s": null, "quadrupole_splitting_mm_per_s": 1.79, "Vzz_1e21_V_per_m2": 16.6, "asymmetry": 0.32, "Vzz_axis": "at 80° to its shortest bond (to Al)"}}}, "ground_state": {"method": "r²SCAN", "program": "dft", "energy_above_hull_meV_per_atom": 15, "magnetic_order": "none"}, "notes_on_the_results": {"notes": ["The parameters are for atoms at rest. Velocities are for the γ ray of 77.3 keV. The splitting has the sign of eQVzz, for the ground level's tabulated quadrupole moment Q of +547 mb (Stone, IAEA, INDC(NDS)-0833, 2021). A site's number counts its element's sites in the structure's order.", "At Au1 the isomer shift comes out as +0.83 mm/s.", "At Au2 the isomer shift comes out as +1.91 mm/s.", "At Au3 the isomer shift comes out as +2.55 mm/s.", "By Löwdin's projections in the DFT code, Au1's d orbitals hold 9.72 electrons, and dxy + dx²−y² − (dxz + dyz)/2 − dz² is +0.01, with z along the axis of Vzz; Au2's d orbitals hold 9.70 electrons, and dxy + dx²−y² − (dxz + dyz)/2 − dz² is +0.04, with z along the axis of Vzz; Au3's d orbitals hold 9.70 electrons, and dxy + dx²−y² − (dxz + dyz)/2 − dz² is −0.02, with z along the axis of Vzz. These counts move charge from anions to cations, so they compare only between sites with like neighbours, and to about 0.03 electron. A positive imbalance makes Vzz more positive, but uneven p orbitals, which aren't counted, often outweigh it.", "The isomer shift is against a source in Pt, from the density at the nucleus by a straight line that is fitted to the measured shifts of 12 sites. It misses those by nearly a fifth of their range, so the shift isn't given as a value."]}, "run_times": {"this_property": ["r²SCAN single point with electric field gradients (13 atoms, 864 k-points): 3.5 min on 4 vCPUs (Intel Xeon).", "r²SCAN single point with electric field gradients on a coarser k-mesh as a check (13 atoms, 384 k-points): 91 s on 4 vCPUs (Intel Xeon).", "r²SCAN single point (13 atoms, 384 k-points): 27 s on 16 vCPUs (AMD EPYC).", "Together these used 27 vCPU-minutes."]}}